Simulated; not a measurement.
{"formula": "SrMoO3", "space_group": "Ibam", "property": "altermagnetism and spin splitting", "method": {"name": "r²SCAN+U (U = 2.7 eV on Mo)", "program": "dft", "known_error": "Its classing of a given order agreed with a second analysis for all 137 antiferromagnets in our tests, so it is as sure as the calculated order and structure."}, "notes": ["The remaining notes are on the crystal's structure and ground state.", "The gap in r²SCAN+U may be too narrow, but a U on Mo or W can also open a gap in a crystal that is really a metal.", "r²SCAN+U can choose the wrong magnetic order, or give one to a crystal that really has none.", "With a U, an order of the d orbitals can distort a crystal far more than it really does."], "values": {"is_altermagnet": false, "largest_spin_moment_within_a_sphere_μB": 1.02, "best_other_order_less_best_altermagnet_meV_per_magnetic_atom": -83}, "structure": {"cell": {"a": 5.675, "b": 5.718, "c": 7.932}, "sites": [["Sr", "4a", 0, 0, 0.25], ["Mo", "4d", 0.5, 0, 0], ["O", "4b", 0.5, 0, 0.25], ["O", "8j", 0.2133, 0.2048, 0]], "relaxed_in": "r²SCAN+U (U = 2.7 eV on Mo)", "starting_structure": "a calculated one from the Materials Project"}, "ground_state": {"method": "r²SCAN+U", "program": "dft", "energy_above_hull_meV_per_atom": 0, "magnetic_order": "antiferromagnetic"}, "notes_on_the_results": {"notes": ["In the calculated order, spins are parallel out to 3.97 Å, and opposed in all of the Mo–Mo pairs at 4.03 Å and in all at 5.65 Å. The real crystal's pattern can be another.", "It isn't an altermagnet, since a translation takes one spin's atoms to the other's, which makes the two spins' bands the same at every k-point. Of the orders that were searched, the best altermagnet lies 83 meV per Mo higher. That compares the best order of each sort on the structure and k-points of the search's rougher runs, and so leaves out what each gains by relaxing.", "The remaining notes are on the crystal's structure and ground state.", "The crystal's structure is within 0.1 Å of space group I4/mcm.", "The crystal's relaxation began in space group I4/mcm with 10 atoms in the primitive cell, and didn't keep that symmetry."]}}